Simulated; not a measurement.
{"formula": "TiV3Pd12", "space_group": "P4/mmm", "property": "Bader charges", "method": {"name": "r²SCAN, with Bader's analysis of the density", "program": "our DFT code", "known_error": "In our tests on over 100 crystals, our DFT code's and VASP's mean charges of an element differed by 0.01 e in the median, and by about 0.3 e at most, in perchlorates, where our DFT code's match a calculation with all the electrons."}, "notes": ["Sites are numbered by element in the order of the structure's list, and are given only where an element's atoms differ by 0.05 e or more.", "A Bader charge is not an oxidation state: in a salt it's usually smaller, and in an alloy it also counts how the atoms share the space.", "Our own script averages the atoms' charges, and gives any maximum of the density on a bond between two like atoms of a non-metal or metalloid to those atoms.", "Electrons between the atoms, as in an electride, count as an atom's unless the density has a maximum there.", "The remaining notes are on the crystal's structure and ground state.", "r²SCAN can give a metal moments that are too large, or that the real one lacks, and can choose the wrong order."], "structure": {"cell": {"a": 3.888, "c": 15.529}, "sites": [["Ti", "1a", 0, 0, 0], ["V", "1b", 0, 0, 0.5], ["V", "2g", 0, 0, 0.2536], ["Pd", "1c", 0.5, 0.5, 0], ["Pd", "1d", 0.5, 0.5, 0.5], ["Pd", "2h", 0.5, 0.5, 0.2496], ["Pd", "4i", 0, 0.5, 0.1243], ["Pd", "4i", 0, 0.5, 0.3748]], "relaxed_in": "r²SCAN", "starting_structure": "a calculated one from the Alexandria database"}, "values": {"mean_charges_e": {"Ti": 1.59, "V": 1.26, "Pd": -0.45}, "charges_of_unlike_sites_e": {"Pd1": -0.5, "Pd2": -0.44, "Pd3": -0.42, "Pd4": -0.46, "Pd5": -0.43}, "mean_basin_volumes_Å3": {"Ti": 9.5, "V": 10.3, "Pd": 16.2}}, "ground_state": {"method": "r²SCAN", "program": "our DFT code", "energy_above_hull_meV_per_atom": 0, "magnetic_order": "antiferromagnetic"}, "run_times": {"this_property": ["Our DFT code, r²SCAN single point with Bader charges (32 atoms, 400 k-points, spin-polarised): 12 min on 16 vCPUs (Intel Xeon)."]}}